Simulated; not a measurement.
{"formula": "K2U2HfS6", "space_group": "C2/m", "property": "Bader charges", "method": {"name": "r²SCAN+rVV10, with Bader's analysis of the density", "program": "our DFT code", "known_error": "In our tests on over 100 crystals, our DFT code's and VASP's mean charges of an element differed by 0.01 e in the median, and by about 0.3 e at most, in perchlorates, where our DFT code's match a calculation with all the electrons."}, "notes": ["A Bader charge is not an oxidation state: in a salt it's usually smaller, and in an alloy it also counts how the atoms share the space.", "Our own script averages the atoms' charges, and gives any maximum of the density on a bond between two like atoms of a non-metal or metalloid to those atoms.", "Electrons between the atoms, as in an electride, count as an atom's unless the density has a maximum there.", "The values leave out spin–orbit coupling.", "The remaining notes are on the crystal's structure and ground state.", "A partly filled 5f shell has several states in r²SCAN, and a calculation can end in one that is up to 0.1 eV per atom above the lowest, with another gap and another ranking of the magnetic orders.", "The ground state's moments on uranium are the spins alone, without the orbital moments that spin–orbit coupling brings. The real moments on uranium, and their order, may be quite different, or they may vanish.", "r²SCAN puts the filled 5f levels of uranium too high and the empty ones too low, which can close a gap, and then makes its magnetic order unreliable.", "r²SCAN+rVV10 can give a metal moments that are too large, or that the real one lacks, and can choose the wrong order."], "caution": "The crystal's structure or ground state is in some doubt; see the notes after the results.", "structure": {"cell": {"a": 6.9, "b": 11.754, "c": 7.76, "beta": 107.34}, "sites": [["K", "4g", 0, 0.1711, 0], ["U", "4h", 0, 0.3349, 0.5], ["Hf", "2c", 0, 0, 0.5], ["S", "4i", 0.2383, 0, 0.3], ["S", "8j", 0.223, 0.1559, 0.6995]], "relaxed_in": "r²SCAN+rVV10", "starting_structure": "a calculated one from the Alexandria database"}, "values": {"mean_charges_e": {"K": 0.82, "U": 1.94, "Hf": 2.19, "S": -1.28}, "mean_basin_volumes_Å3": {"K": 21.7, "U": 21.0, "Hf": 12.8, "S": 32.4}}, "ground_state": {"method": "r²SCAN+rVV10", "program": "our DFT code", "energy_above_hull_meV_per_atom": 33, "magnetic_order": "ferromagnetic", "kind_of_order_is_decided_in_this_method": false}, "notes_on_the_results": {"notes": ["The basins leave out 3% of the cell, where the density is under 0.001 electrons per bohr³.", "The remaining notes are on the crystal's structure and ground state.", "The magnetic order is undecided, since an order that lay near or below parallel spins in rougher runs has no final run on this structure.", "The ground state's bands, in r²SCAN+rVV10, touch or overlap only slightly, and that functional can close a real gap.", "Spin–orbit coupling takes the ground state's density of states at the Fermi level from 0.08 to 0.05 per eV per atom."]}, "run_times": {"this_property": ["Our DFT code, r²SCAN+rVV10 single point with Bader charges, with its SCF unconverged (22 atoms, 180 k-points, spin-polarised): 22 min on 16 vCPUs (Intel Xeon).", "Our DFT code, r²SCAN+rVV10 single point with Bader charges (22 atoms, 180 k-points, spin-polarised): 39 min on 32 vCPUs (Intel Xeon).", "Together these used 27 vCPU-hours."]}}